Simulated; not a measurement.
{"formula": "Sr2SiSe2S2", "space_group": "P2_1/m", "property": "spin–orbit splittings at the band edges", "method": {"name": "r²SCAN with spin–orbit coupling", "program": "dft", "known_error": "In our tests on 11 semiconductors with no atom heavier than tellurium, r²SCAN's split-off energies were typically 5% under the measured ones (in Carrier and Wei, arXiv:cond-mat/0403409), while its gaps are usually too narrow, and its spin splittings have had only one test against measurement (Sakano et al., arXiv:1205.3005)."}, "notes": ["The bands, and so the gap, were made self-consistent with spin–orbit coupling, with no atom moved.", "The crystal has an inversion, which with time reversal keeps every level twofold, so no band's spins are split.", "Coordinates of k are in the reciprocal axes of the conventional cell.", "The remaining notes are on the crystal's structure and ground state.", "The gap in r²SCAN+rVV10 is typically 20 to 30% too narrow, by our tests."], "values": {"r²SCAN_gap_without_the_coupling_eV": 2.74, "r²SCAN_gap_with_the_coupling_eV": 2.72, "valence_top_at": "Γ", "conduction_bottom_at": "zone-boundary point k = (0.5, 0, 0)", "valence_spin_splitting_meV": 0, "valence_spin_splitting_coefficient_α_eV_Å": 0, "conduction_spin_splitting_meV": 0, "conduction_spin_splitting_coefficient_α_eV_Å": 0}, "structure": {"cell": {"a": 6.773, "b": 6.647, "c": 8.355, "beta": 108.03}, "sites": [["Sr", "2e", 0.219, 0.25, 0.0514], ["Sr", "2e", 0.2517, 0.25, 0.5631], ["Si", "2e", 0.7838, 0.25, 0.2013], ["Se", "2e", 0.591, 0.25, 0.3802], ["Se", "2e", 0.6127, 0.25, 0.9221], ["S", "4f", 0.0112, 0.5011, 0.7425]], "relaxed_in": "r²SCAN+rVV10", "starting_structure": "a guess, made by putting other elements into another crystal's structure, and relaxing or resizing it with learned potentials"}, "ground_state": {"method": "r²SCAN+rVV10", "program": "dft", "energy_above_hull_meV_per_atom": 0, "magnetic_order": "none"}, "notes_on_the_results": {"notes": ["Without the coupling, neither edge is a threefold level that lies clear of the other bands, so no split-off energy is given."]}, "run_times": {"this_property": ["r²SCAN single point (14 atoms, 24 k-points): 11 s on 4 vCPUs (AMD EPYC).", "r²SCAN single point (14 atoms, 120 k-points): 9 s on 16 vCPUs (AMD EPYC).", "r²SCAN single point with band energies (14 atoms, 24 k-points, bands at 76 k-points): 13 s on 16 vCPUs (AMD EPYC).", "r²SCAN single point with band energies (14 atoms, 24 k-points, bands at 23 k-points): 16 s on 4 vCPUs (AMD EPYC).", "r²SCAN+SOC single point with band energies (14 atoms, 24 k-points, with a search for the band edges over many further k-points): 17 s on 16 vCPUs (AMD EPYC).", "Together these used 12 vCPU-minutes."]}}